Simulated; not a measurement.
{"formula": "FeF4", "space_group": "P2_12_12_1", "property": "orbital make-up of the electronic states", "method": {"name": "r²SCAN+U (U = 2.5 eV on Fe), with Löwdin's projections of the states", "program": "our DFT code", "known_error": "In our tests on eleven compounds of Cr to Ni, VASP's U, which acts on other orbitals than our DFT code's, gave the d states 1 to 9 points more of the valence edge, in one made the lowest empty state another band's, and moved the d states' centre up by up to 0.4 eV and the anion's p down by up to 0.6 in the five where those were compared, while another choice of orbitals often changes a share by 10 to 60% of itself."}, "notes": ["Our DFT code projects the states on free atoms' orbitals, made orthogonal by Löwdin's method, and our own script averages over energy, so counts and shares are approximate.", "A shell's centre is the mean energy of the middle 80% of its filled states, over all its element's atoms, and its marks are the means around their 10% and 90% points. Its count includes its share of the bonds, so a formally empty shell has one too.", "What a shell has below the lowest energy that is counted, as in the 2s bands of N, O and F, is left out, so its count can be short.", "Energies are from the valence-band top, and states are counted down to −12 eV. A shell may have gaps between its marks, so its centre is a mean and needn't be a level. Weight in a distant band can pull a mark far out, and the centre too.", "The U lowers the filled states of the shell that it acts on and raises the empty ones, so these figures depend on its size.", "The shares of the highest filled and the lowest empty state are means over any states that are degenerate with them. Those within 0.3 eV can differ, since a flatter band nearby can outweigh that state.", "The rest of the states lies in shells that aren't named, such as most elements' outer s, or in no orbital, as between the atoms. Most metals' empty p shells aren't projected on, so their neighbours' counts and shares take in part of that weight.", "The remaining notes are on the crystal's structure and ground state.", "In our tests on five chlorides and bromides, the gap in r²SCAN with a U was up to 1.5 eV too narrow. We have tested no fluoride, whose gap may be several eV too narrow.", "r²SCAN+U can choose the wrong magnetic order, or give one to a crystal that really has none."], "caution": "The crystal's structure or ground state is in some doubt; see the notes after the results.", "values": {"filled_shells": {"Fe 3d": {"electrons_per_atom": 5.5, "centre_eV": -5.34, "lower_mark_eV": -6.8, "upper_mark_eV": -1.6}, "F 2p": {"electrons_per_atom": 5.5, "centre_eV": -2.21, "lower_mark_eV": -4.9, "upper_mark_eV": -0.8}}, "shares_within_0.3_eV_of_the_valence_band_top_percent": {"F 2p": 69, "Fe 3d": 28, "the rest": 3}, "shares_within_0.3_eV_of_the_conduction_band_bottom_percent": {"F 2p": 59, "Fe 3d": 38, "the rest": 3}, "shares_of_the_highest_filled_state_percent": {"F 2p": 68, "Fe 3d": 30, "the rest": 3}, "shares_of_the_lowest_empty_state_percent": {"F 2p": 58, "Fe 3d": 39, "the rest": 3}, "other_spins_edge_below_the_valence_band_top_eV": 0.36, "other_spins_edge_above_the_conduction_band_bottom_eV": 1.02, "top_and_bottom_have_opposite_spins": false}, "structure": {"cell": {"a": 5.037, "b": 5.341, "c": 9.136}, "sites": [["Fe", "4a", 0.1577, 0.1281, 0.1305], ["F", "4a", 0.0672, 0.8835, 0.7406], ["F", "4a", 0.049, 0.4129, 0.2239], ["F", "4a", 0.1411, 0.6551, 0.4829], ["F", "4a", 0.2504, 0.1363, 0.5371]], "relaxed_in": "r²SCAN+U (U = 2.5 eV on Fe)", "starting_structure": "a calculated one from the Open Quantum Materials Database"}, "ground_state": {"method": "r²SCAN+U", "program": "our DFT code", "energy_above_hull_meV_per_atom": 39, "magnetic_order": "ferromagnetic"}, "notes_on_the_results": {"notes": ["The remaining notes are on the crystal's structure and ground state.", "The crystal's relaxation moved far from the starting structure.", "Another structure of this formula, one built by analogy with a form of RuF₄, in space group P2_1/c, lies 9 meV per atom below the crystal.", "The electrons with a U may settle in several states, and this is the lowest that a search found in this cell."]}, "run_times": {"this_property": ["Our DFT code, r²SCAN+U single point with density of states (20 atoms, 75 k-points, 726-point k-mesh for the density of states, spin-polarised): 85 s on 16 vCPUs (AMD EPYC)."]}}